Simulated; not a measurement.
{"formula": "C6H6N2O8U", "space_group": "Pc", "property": "magnetic ground state among collinear orders", "method": {"name": "r²SCAN+rVV10", "program": "dft", "known_error": "On compounds of Ce, Yb and the actinides in our tests, it told rightly whether a magnet has a net moment or is an antiferromagnet in 29 of 41, and gave moments to 30 of 43 that have no magnetic order."}, "notes": ["The values leave out spin–orbit coupling.", "Where empty 5f levels set the gap, that in r²SCAN+rVV10 can be far narrower than a hybrid functional's, and we haven't tested it against measurement.", "With spin–orbit coupling a gap in r²SCAN+rVV10 is usually too narrow, so it needn't be nearer the real one than the gap without."], "structure": {"cell": {"a": 5.319, "b": 6.225, "c": 14.466, "beta": 99.02}, "sites": [["U", "2a", -0.0072, 0.1988, -0.0005], ["C", "2a", 0.0677, 0.3045, 0.7827], ["C", "2a", 0.2048, 0.0953, 0.7915], ["C", "2a", 0.3156, 0.2068, 0.3775], ["C", "2a", 0.3531, 0.03, 0.7255], ["C", "2a", 0.3682, 0.1529, 0.6362], ["C", "2a", 0.4705, 0.2688, 0.3129], ["O", "2a", 0.0914, 0.4183, 0.7144], ["O", "2a", 0.1843, 0.1156, 0.5686], ["O", "2a", 0.2867, 0.3362, 0.0294], ["O", "2a", 0.5549, 0.2661, 0.6334], ["O", "2a", 0.7014, 0.0598, 0.9692], ["O", "2a", 0.8161, 0.4405, 0.5113], ["O", "2a", 0.8933, 0.231, 0.1522], ["O", "2a", 0.9436, 0.351, 0.8484], ["N", "2a", 0.1886, 0.0219, 0.3678], ["N", "2a", 0.4916, 0.1491, 0.2383], ["H", "2a", 0.3037, 0.3021, 0.4392], ["H", "2a", 0.5853, 0.4136, 0.3231], ["H", "2a", 0.6852, 0.4015, 0.55], ["H", "2a", 0.7295, 0.1981, 0.1754], ["H", "2a", 0.9512, 0.3361, 0.531], ["H", "2a", 0.9616, 0.3675, 0.1844]], "relaxed_in": "r²SCAN+rVV10", "starting_structure": "a measured one from the Crystallography Open Database"}, "values": {"magnetic_order": "none", "kind_of_order_is_decided_in_this_method": true, "net_moment_μB_per_formula_unit": 0.0}, "ground_state": {"method": "r²SCAN+rVV10", "program": "dft", "energy_above_hull_meV_per_atom": 168}, "notes_on_the_results": {"notes": ["No moments survive from a start with parallel spins."]}}